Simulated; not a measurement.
{"formula": "GeAs4S8", "space_group": "F-43m", "property": "large polarons", "method": {"name": "r²SCAN, by Fröhlich's model and Feynman's solution of it, from the band masses, the Born charges and the vibrations at Γ", "program": "dft", "known_error": "In our tests on six simple semiconductors and halides, the electrons' coupling lay within 20% of the value that follows from measurements in five (listed by Devreese, arXiv:cond-mat/0004497) and was half of it in CuCl (whose measured phonon we took from memory), and holes, edges of d or f bands and compounds of Pb, Bi or Po weren't tested."}, "notes": ["Spin–orbit coupling is left out. Where an edge is made of the levels of As, other than s levels, it can change that carrier's mass severalfold, and the other values change with the mass.", "Masses are in electron masses, at the polar phonons' energy from each band edge, and α is the Fröhlich coupling. The model leaves out short-range forces, which can trap a carrier whatever its α."], "caution": "Some of these results are doubtful; see the notes after them.", "structure": {"cell": {"a": 10.576}, "sites": [["Ge", "4a", 0, 0, 0], ["As", "16e", 0.3857, 0.3857, 0.3857], ["S", "16e", 0.1213, 0.1213, 0.1213], ["S", "16e", 0.615, 0.615, 0.615]], "relaxed_in": "r²SCAN", "starting_structure": "a calculated one from the Open Quantum Materials Database"}, "values": {"electron_frohlich_coupling": 0.801, "electron_polaron_binding_meV": 22, "electron_polaron_mass_m_e": 0.33, "hole_frohlich_coupling": 1.3, "hole_polaron_binding_meV": 36, "hole_polaron_mass_m_e": 0.93, "mean_longitudinal_polar_phonon_meV": 27}, "ground_state": {"method": "r²SCAN", "program": "dft", "energy_above_hull_meV_per_atom": 93, "magnetic_order": "none"}, "notes_on_the_results": {"notes": ["ε∞ is 10.40 and ε₀ is 30.7, and 1/ε∞ − 1/ε₀, as a mean over directions, is 0.0636. The longitudinal polar modes that screen most lie between 15 and 48 meV. One mean stands for them only roughly.", "Electrons, at L: the conductivity mass is 0.29, and α uses ⟨√m⟩² = 0.30. Summed over the polar modes, α is 0.80, and with a mean phonon of 27 meV the length √(ħ/2mω) is 21.8 Å. The polaron is bound by 21.8 meV, and its mass is 0.33.", "Holes, at X: the conductivity mass is 0.69, and α uses ⟨√m⟩² = 0.79, over 2 bands. Summed over the polar modes, α is 1.30, and with a mean phonon of 27 meV the length √(ħ/2mω) is 13.4 Å. The polaron is bound by 35.7 meV, and its mass is 0.93. With the band's anisotropy, the coupling is taken to add to the polaron's mass as α = 1.58 would in a round band. By direction and band, the masses run from about 0.34 to 2.2 or more, so one mass stands for them only roughly.", "In this method a strain lowers the structure's energy, so it is mechanically unstable, and these values are for it undistorted.", "With so narrow a calculated gap, ε∞ and a light band's mass can be far off, and the polarons' values with them.", "The remaining notes are on the crystal's structure and ground state.", "In our tests on crystals of molecules, so narrow a gap in r²SCAN was typically 25 to 40% narrower than HSE06's, which may itself be too narrow."]}, "run_times": {"this_property": ["r²SCAN DFPT Γ-point phonons, permittivity and Born charges with their ground state (13 atoms, 4×4×4 k-mesh, further k-points of its own for the field's response): 39 s on 16 vCPUs (AMD EPYC).", "r²SCAN single point with band energies, 2 runs (13 atoms, 3×3×3 k-mesh): 16 s (bands at 35 k-points) and 22 s (bands at 56 k-points) on 4 vCPUs (AMD EPYC).", "Together these used 13 vCPU-minutes."]}}